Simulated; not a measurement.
{"formula": "CsNS2O4F2", "space_group": "P2_1/c", "property": "band gap", "method": {"name": "HSE06, without phonons or spin–orbit coupling, but for the values that name the coupling", "program": "dft"}, "notes": ["HSE06's band edges were sought on its k-mesh, at points where the ground state's bands lie at or near their edges, and where its own levels pointed to a narrower gap. So a place that symmetry doesn't fix is usually taken from those bands, and is only rough.", "Coordinates of k are in the reciprocal axes of the conventional cell."], "structure": {"cell": {"a": 7.913, "b": 8.479, "c": 12.163, "beta": 120.49}, "sites": [["Cs", "4e", 0.2328, 0.2422, 0.0901], ["N", "4e", 0.3888, 0.7092, 0.4466], ["S", "4e", 0.2152, 0.6044, 0.3447], ["S", "4e", 0.3595, 0.6827, 0.041], ["O", "4e", 0.0943, 0.535, 0.3882], ["O", "4e", 0.1773, 0.5986, 0.9849], ["O", "4e", 0.2885, 0.5091, 0.2815], ["O", "4e", 0.4619, 0.1011, 0.3778], ["F", "4e", 0.0734, 0.7275, 0.24], ["F", "4e", 0.3409, 0.693, 0.6335]], "relaxed_in": "r²SCAN", "starting_structure": "a calculated one from the Materials Project"}, "values": {"band_gap_eV": 7.64, "gap_type": "indirect", "valence_top_at": "near k = (0.5, 0.33, 0)", "conduction_bottom_at": "Γ", "least_direct_gap_eV": 7.68, "least_direct_gap_at": "Γ", "band_gap_with_spin_orbit_eV": 7.65}, "ground_state": {"method": "r²SCAN", "program": "dft", "energy_above_hull_meV_per_atom": 105, "band_gap_eV": 6.56, "magnetic_order": "none"}, "notes_on_the_results": {"notes": ["The gap with spin–orbit coupling is HSE06's, plus the 0.01 eV that the coupling adds to the gap in r²SCAN on this structure."], "on_the_method": {"known_error": "In our tests on 19 crystals other than halides to which it gave over 6 eV, HSE06 missed the measured gap, mostly an edge of absorption, by 0.65 eV on average, and was usually too narrow."}}, "run_times": {"this_property": ["HSE06 single point with band energies (40 atoms, 12 k-points, bands at 7 k-points): 41 s on 32 vCPUs (AMD EPYC).", "r²SCAN+SOC single point with band energies (40 atoms, 18 k-points, with a search for the band edges over many further k-points): 38 s on 16 vCPUs (AMD EPYC).", "Together these used 32 vCPU-minutes.", "Of these, the runs added for a study of the band edges with spin–orbit coupling (methods run: r²SCAN+SOC) used 10 vCPU-minutes.", "A calculation may also rest on runs that weren't added for it."]}}